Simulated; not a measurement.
{"formula": "La3CuSiSe7", "space_group": "P6_3", "property": "large polarons", "method": {"name": "r²SCAN+rVV10, by Fröhlich's model and Feynman's solution of it, from the band masses, the Born charges and the vibrations at Γ, with the response to a field in r²SCAN", "program": "dft", "known_error": "In our tests on six simple semiconductors and halides, the electrons' coupling lay within 20% of the value that follows from measurements in five (listed by Devreese, arXiv:cond-mat/0004497) and was half of it in CuCl (whose measured phonon we took from memory), and holes, edges of d or f bands and compounds of Pb, Bi or Po weren't tested."}, "notes": ["Spin–orbit coupling is left out. Where an edge is made of the levels of Se, other than s levels, it can change that carrier's mass severalfold, and the other values change with the mass.", "Masses are in electron masses, at the polar phonons' energy from each band edge, and α is the Fröhlich coupling. The model leaves out short-range forces, which can trap a carrier whatever its α.", "Here k is in the reciprocal vectors of the cell that is given.", "The remaining notes are on the crystal's structure and ground state.", "r²SCAN+rVV10 puts Cu's and Ag's filled d levels too high, so such a compound's gap is typically 0.6 to 1.1 eV too narrow, and can close."], "structure": {"cell": {"a": 10.713, "c": 6.099}, "sites": [["La", "6c", 0.1281, 0.3565, 0], ["Cu", "2a", 0, 0, 0.4748], ["Si", "2b", "1/3", "2/3", 0.5874], ["Se", "2b", "1/3", "2/3", 0.2191], ["Se", "6c", 0.0899, 0.2516, 0.4855], ["Se", "6c", 0.1079, 0.5837, 0.7292]], "relaxed_in": "r²SCAN+rVV10", "starting_structure": "a calculated one from the Materials Project"}, "values": {"electron_frohlich_coupling": 1.37, "electron_polaron_binding_meV": 33, "electron_polaron_mass_m_e": 0.97, "hole_frohlich_coupling": 1.7, "hole_polaron_binding_meV": 40, "hole_polaron_mass_m_e": 1.6, "mean_longitudinal_polar_phonon_meV": 23}, "ground_state": {"method": "r²SCAN+rVV10", "program": "dft", "energy_above_hull_meV_per_atom": 0, "magnetic_order": "none"}, "notes_on_the_results": {"notes": ["ε∞ is 7.57 and ε₀ is 14.9, and 1/ε∞ − 1/ε₀, as a mean over directions, is 0.0648. The longitudinal polar modes that screen most lie between 15 and 50 meV. One mean stands for them only roughly.", "Electrons, at K: the conductivity mass is 0.75, and α uses ⟨√m⟩² = 0.73. Summed over the polar modes, α is 1.37, and with a mean phonon of 23 meV the length √(ħ/2mω) is 14.9 Å. The polaron is bound by 32.5 meV, and its mass is 0.97.", "Holes, at a point near k = (0, 0, 0.14): the conductivity mass is 1.2, and α uses ⟨√m⟩² = 1.1. Summed over the polar modes, α is 1.70, and with a mean phonon of 23 meV the length √(ħ/2mω) is 12.2 Å. The polaron is bound by 40.2 meV, and its mass is 1.6. By direction and band, the masses run from about 0.76 to 2.8 or more, so one mass stands for them only roughly.", "Each band within 0.12 eV of an edge is calculated out to 0.4 Å⁻¹ from it, and interpolated smoothly between the calculated directions. The conductivity mass is from the carriers' mean squared speed in those bands, by Boltzmann's weights. Their kT is set to two fifths of the phonons' energy, so that a parabolic band's current would be carried at that energy.", "For the coupling and the range of masses, a band is taken as a parabola in each direction, which understates α and the polaron's mass where it flattens further out. Where it doesn't reach the phonons' energy, the parabola is fitted where it comes nearest to that, and is rough. In the coupling, a split-off band counts by its Boltzmann factor at 300 K, or is left out if it's over 0.04 eV away and flat in some direction. A polaron's mass is the conductivity mass times the factor that Feynman's whole solution gives for the ellipsoid that best fits its band."]}, "run_times": {"this_property": ["r²SCAN+rVV10 finite-difference Γ-point phonons with their ground state (24 atoms, 45 k-points): 12 min on 16 vCPUs (AMD EPYC).", "r²SCAN DFPT permittivity and Born charges with their ground state (24 atoms, 45 k-points, further k-points of its own for the field's response): 1.7 min on 16 vCPUs (AMD EPYC).", "r²SCAN+rVV10 single point with band energies, 2 runs (24 atoms, 36 k-points): 65 s (bands at 64 k-points) and 1.9 min (bands at 71 k-points) on 16 vCPUs (AMD EPYC).", "r²SCAN+rVV10 single point with band energies, 2 runs (24 atoms, 36 k-points, bands at 1 k-point): 38 to 42 s each on 4 vCPUs (AMD EPYC).", "Together these used 4.6 vCPU-hours."]}}